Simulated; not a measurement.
{"formula": "C11H20N2O2", "space_group": "Pc", "property": "spin–orbit splittings at the band edges", "method": {"name": "r²SCAN with spin–orbit coupling", "program": "dft", "known_error": "In our tests on 11 semiconductors with no atom heavier than tellurium, r²SCAN's split-off energies were typically 5% under the measured ones (in Carrier and Wei, arXiv:cond-mat/0403409), while its gaps are usually too narrow, and its spin splittings have had only one test against measurement (Sakano et al., arXiv:1205.3005)."}, "notes": ["The bands, and so the gap, were made self-consistent with spin–orbit coupling, with no atom moved.", "Coordinates of k are in the reciprocal axes of the conventional cell.", "The remaining notes are on the crystal's structure and ground state.", "In a crystal of molecules, the gap in r²SCAN+rVV10 was typically 35 to 45% narrower than by G₀W₀ in our tests."], "values": {"r²SCAN_gap_without_the_coupling_eV": 4.92, "r²SCAN_gap_with_the_coupling_eV": 4.92, "valence_top_at": "zone-boundary point k = (0.5, 0, 0)", "conduction_bottom_at": "Γ", "valence_spin_splitting_meV": 0, "valence_spin_splitting_coefficient_α_eV_Å": "under 0.05", "conduction_spin_splitting_meV": 0, "conduction_spin_splitting_coefficient_α_eV_Å": "under 0.05"}, "structure": {"cell": {"a": 9.211, "b": 9.469, "c": 7.432, "beta": 114.37}, "sites": [["C", "2a", 0, 0.0559, 0], ["C", "2a", 0.0068, 0.3713, 0.4296], ["C", "2a", 0.1381, 0.3273, 0.6272], ["C", "2a", 0.2879, 0.2844, 0.6025], ["C", "2a", 0.396, 0.1257, 0.9], ["C", "2a", 0.4335, 0.249, 0.7942], ["C", "2a", 0.4454, 0.3173, 0.1027], ["C", "2a", 0.5772, 0.2179, 0.7463], ["C", "2a", 0.72, 0.1504, 0.9119], ["C", "2a", 0.8657, 0.1496, 0.8637], ["C", "2a", 0.8484, 0.4057, 0.4383], ["H", "2a", 0.0423, 0.0888, 0.1542], ["H", "2a", 0.0486, 0.4634, 0.3754], ["H", "2a", 0.102, 0.0571, 0.9611], ["H", "2a", 0.0963, 0.24, 0.6906], ["H", "2a", 0.1646, 0.4157, 0.7309], ["H", "2a", 0.2645, 0.1913, 0.5072], ["H", "2a", 0.3236, 0.3689, 0.5287], ["H", "2a", 0.3879, 0.1107, 0.1778], ["H", "2a", 0.4774, 0.4617, 0.909], ["H", "2a", 0.5364, 0.1503, 0.6152], ["H", "2a", 0.6117, 0.3188, 0.703], ["H", "2a", 0.6903, 0.0414, 0.9343], ["H", "2a", 0.748, 0.2064, 1.0516], ["H", "2a", 0.7598, 0.4398, 0.2945], ["H", "2a", 0.7993, 0.314, 0.4832], ["H", "2a", 0.8291, 0.1137, 0.711], ["H", "2a", 0.9079, 0.2584, 0.868], ["H", "2a", 0.8615, 0.4905, 0.5438], ["H", "2a", 0.9896, 0.2873, 0.3211], ["H", "2a", 0.9599, 0.0536, 0.4906], ["O", "2a", 0.3602, 0.005, 0.8386], ["O", "2a", 0.454, 0.3858, 0.2463], ["N", "2a", 0.4073, 0.1733, 0.0767], ["N", "2a", 0.4696, 0.3591, 0.944]], "relaxed_in": "r²SCAN+rVV10", "starting_structure": "a measured one from the Crystallography Open Database"}, "ground_state": {"method": "r²SCAN+rVV10", "program": "dft", "energy_above_hull_meV_per_atom": 75, "magnetic_order": "none"}, "notes_on_the_results": {"notes": ["Without the coupling, neither edge is a threefold level that lies clear of the other bands, so no split-off energy is given.", "Spins at the valence edge: the band's two branches lie within 1 meV of each other. Near the zone-boundary point k = (0.5, 0, 0) they have no splitting that is linear in k, or one with a coefficient under 0.05 eV Å.", "Spins at the conduction edge: the band's two branches lie within 1 meV of each other. Near Γ they have no splitting that is linear in k, or one with a coefficient under 0.05 eV Å."]}, "run_times": {"this_property": ["r²SCAN single point, 2 runs (70 atoms): 12 s (20 k-points) and 25 s (72 k-points) on 16 vCPUs (AMD EPYC).", "r²SCAN single point with band energies, 2 runs (70 atoms, 20 k-points): 26 s (bands at 35 k-points) and 33 s (bands at 54 k-points) on 16 vCPUs (AMD EPYC).", "r²SCAN+SOC single point with band energies (70 atoms, 20 k-points, with a search for the band edges over many further k-points): 2.4 min on 16 vCPUs (AMD EPYC).", "Together these used 64 vCPU-minutes."]}}